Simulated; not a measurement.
{"formula": "LaRhAl2", "space_group": "Cmcm", "property": "electric field gradients and quadrupole couplings", "method": {"name": "r²SCAN", "program": "dft", "known_error": "In our tests on 74 crystals, 83 quadrupole couplings of various elements lay typically 10% from the measured ones, and within 25% four times in five, though small ones can be far off."}, "notes": ["The gradients are for atoms at rest. Vzz is the tensor's principal value of largest size. A coupling is the size of eQVzz/h, for the isotope's tabulated quadrupole moment Q (Stone, IAEA, INDC(NDS)-0833, 2021)."], "caution": "Some of these results are doubtful; see the notes after them.", "values": {"sites": {"La": {"Vzz_1e21_V_per_m2": 10.5, "asymmetry": 0.28, "isotope": "139La", "quadrupole_coupling_size_MHz": 52.2, "highest_NQR_line_MHz": 11.1}, "Rh": {"Vzz_1e21_V_per_m2": 14.7, "asymmetry": 0.2}, "Al": {"Vzz_1e21_V_per_m2": 2.39, "asymmetry": 0.03, "Vzz_axis": "at 72° to its shortest bond (to Rh)", "isotope": "27Al", "quadrupole_coupling_size_MHz": 8.48, "highest_NQR_line_MHz": 2.54}}}, "structure": {"cell": {"a": 4.276, "b": 10.609, "c": 7.291}, "sites": [["La", "4c", 0, 0.0529, 0.25], ["Rh", "4c", 0, 0.7894, 0.25], ["Al", "8f", 0, 0.3282, 0.0576]], "relaxed_in": "r²SCAN", "starting_structure": "a calculated one from the Alexandria database"}, "ground_state": {"method": "r²SCAN", "program": "dft", "energy_above_hull_meV_per_atom": 0, "magnetic_order": "none"}, "notes_on_the_results": {"notes": ["Among the atoms of Al, Vzz lies along 2 different directions.", "By Löwdin's projections, Al's p orbital along the axis of Vzz holds 0.70 electrons, and the two across it 0.75 each on average. These counts move charge from anions to cations, so they compare only between sites with like neighbours, and to about 0.03 electron. In our tests an imbalance of under 0.2 electron followed the gradient poorly.", "At La and Rh, a coarser mesh of k-points may change the gradient by up to a quarter, or by 0.04 × 10²¹ V/m² where it is small."]}, "run_times": {"this_property": ["r²SCAN single point with electric field gradients, 2 runs (8 atoms): 10 s (1,344 k-points) and 15 s (2,520 k-points) on 16 vCPUs (AMD EPYC).", "r²SCAN single point (8 atoms, 540 k-points): 29 s on 4 vCPUs (AMD EPYC).", "Together these used 8.6 vCPU-minutes."]}}